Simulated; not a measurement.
{"formula": "Sr2TbPaO6", "space_group": "P2_1/c", "property": "band gap", "method": {"name": "HSE06, without phonons or spin–orbit coupling, but for the values that name the coupling", "program": "our DFT code", "known_error": "In our three tests on gaps that end in an empty f level, HSE06 without spin–orbit coupling lay 0 to 1.1 eV above the measured optical gap."}, "notes": ["Real 4f levels can lie within the gap, and absorb light below it.", "Coordinates of k are in the reciprocal axes of the conventional cell.", "The remaining notes are on the crystal's structure and ground state.", "Few compounds of Pa have been made, so a missing competing phase is likelier than usual.", "Tb is calculated as trivalent, with its 4f electrons held in the core, so their moment and levels are left out. Its PAW file is pslibrary's, regenerated with an added f projector that was set by agreement with VASP.", "The ground state's values with spin–orbit coupling are our DFT code's without it, plus the changes that VASP finds in r²SCAN, since our DFT code can't add it with our PAW files that hold 4f electrons in the core."], "caution": "The crystal's structure or ground state is in some doubt; see the notes after the results.", "structure": {"cell": {"a": 5.982, "b": 6.13, "c": 10.418, "beta": 124.93}, "sites": [["Sr", "4e", 0.2365, 0.0458, 0.7491], ["Tb", "2a", 0, 0, 0], ["Pa", "2d", 0.5, 0, 0.5], ["O", "4e", 0.1535, 0.1965, 0.4462], ["O", "4e", 0.2457, 0.7092, 0.4415], ["O", "4e", 0.3609, 0.042, 0.256]], "relaxed_in": "r²SCAN", "starting_structure": "a calculated one from the Alexandria database"}, "values": {"band_gap_eV": 5.43, "gap_type": "indirect", "valence_top_at": "Γ", "conduction_bottom_at": "zone-boundary point k = (0.5, 0, 0)", "least_direct_gap_eV": 5.54, "least_direct_gap_at": "Γ", "band_gap_with_spin_orbit_eV": 5.09, "least_direct_gap_with_spin_orbit_eV": 5.19}, "ground_state": {"method": "r²SCAN", "program": "our DFT code", "energy_above_hull_meV_per_atom": 0, "band_gap_eV": 3.84, "band_gap_with_spin_orbit_eV": 3.5, "magnetic_order_without_4f_moments": "none"}, "notes_on_the_results": {"notes": ["The gap with spin–orbit coupling is HSE06's, less the 0.34 eV that the coupling takes from the gap in VASP's r²SCAN on this structure. That is only an estimate, and may be too wide, since VASP's band edges weren't searched for. The least direct gap with it is estimated in the same way. The coupling can't be added in our DFT code, since our PAW files with 4f electrons in the core are only scalar-relativistic.", "The remaining notes are on the crystal's structure and ground state.", "Tb's filled 4f level can really lie above the anions' bands, and narrow the gap greatly. Tb₂O₃'s measured optical gap is 3.8 eV (quoted by Gillen et al., arXiv:1208.0503), while in our test HSE06 gave 5.1 with Tb's 4f shell frozen.", "The ground state's band edges weren't searched for again with spin–orbit coupling, so its gap with that may be too wide."]}, "run_times": {"this_property": ["Our DFT code, HSE06 single point with band energies (20 atoms, 24 k-points, bands at 5 k-points): 2.1 min on 16 vCPUs (Intel Xeon)."]}}